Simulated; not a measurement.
{"formula": "BaIn2Sn9", "space_group": "R-3m", "property": "orbital make-up of the electronic states", "method": {"name": "r²SCAN, with Löwdin's projections of the states", "program": "our DFT code", "known_error": "In our tests on 61 crystals, our DFT code and VASP agreed within 0.05 eV on a centre and 1 point on a share nine times in ten, but another choice of orbitals often changes a share by 10 to 60% of itself, and typically moves a centre by 0.1 eV, or by 0.3 for an early metal's d and 0.7 for a metal's p."}, "notes": ["Our DFT code projects the states on free atoms' orbitals, made orthogonal by Löwdin's method, and our own script averages over energy, so counts and shares are approximate.", "A shell's centre is the mean energy of the middle 80% of its filled states, over all its element's atoms, and its marks are the means around their 10% and 90% points. Its count includes its share of the bonds, so a formally empty shell has one too.", "Energies are from the Fermi level, and states are counted down to −17 eV. A shell may have gaps between its marks, so its centre is a mean and needn't be a level. Weight in a distant band can pull a mark far out, and the centre too.", "Densities of states are of both spins, and are converged to about 5%, except beside narrow peaks and in dips. Those at the Fermi level are averaged over about 0.1 eV, so beside a steep edge they take in its tail.", "The rest of the states lies in shells that aren't named, such as most elements' outer s, or in no orbital, as between the atoms. Most metals' empty p shells aren't projected on, so their neighbours' counts and shares take in part of that weight.", "The empty d shell of Ba is projected on for the shares, and not for the counts.", "The d shell of Ba is wide enough to take in part of the neighbours' states, so its weight at the Fermi level can be too high.", "These states are calculated without spin–orbit coupling, which would split Ba 5p, In 5p and Sn 5p.", "The remaining notes are on the crystal's structure and ground state.", "r²SCAN puts grey tin, the reference for Sn, about 0.1 eV per atom too far below white tin, the metal (against the real difference in Mehl et al., arXiv:2010.07168). So a metal's formation energy can be about 0.1 eV too high for each Sn atom, as our fit to measured intermetallics also finds, with a wide scatter. That changes its energy above the hull only where elemental Sn is a competing phase."], "values": {"filled_shells": {"Ba 5p": {"electrons_per_atom": 6.0, "centre_eV": -14.6, "lower_mark_eV": -14.6, "upper_mark_eV": -14.6}, "In 5s": {"electrons_per_atom": 1.7, "centre_eV": -4.24, "lower_mark_eV": -6.6, "upper_mark_eV": -1.3}, "In 5p": {"electrons_per_atom": 1.3, "centre_eV": -3.28, "lower_mark_eV": -9.2, "upper_mark_eV": -0.4}, "Sn 5s": {"electrons_per_atom": 1.6, "centre_eV": -6.77, "lower_mark_eV": -10.1, "upper_mark_eV": -1.9}, "Sn 5p": {"electrons_per_atom": 2.5, "centre_eV": -3.17, "lower_mark_eV": -8.1, "upper_mark_eV": -0.6}}, "states_at_the_fermi_level_per_eV_per_atom": 0.51, "mean_states_per_eV_per_atom_in_ranges_from_the_fermi_level": {"−1.5 to 0 eV": 0.47, "−0.3 to 0 eV": 0.52, "0 to 0.3 eV": 0.58, "0 to 1.5 eV": 0.55}, "shares_at_the_fermi_level_percent": {"Sn 5p": 58, "Sn 5s": 15, "In 5p": 12, "Ba 5d": 7, "In 5s": 4, "the rest": 4}, "states_at_the_fermi_level_per_eV_per_atom_of_its_element": {"Ba 5d": 0.44, "In 5s": 0.14, "In 5p": 0.38, "Sn 5s": 0.1, "Sn 5p": 0.39}}, "structure": {"cell": {"a": 6.641, "c": 28.896}, "sites": [["Ba", "3a", 0, 0, 0], ["In", "6c", 0, 0, 0.1412], ["Sn", "3b", 0, 0, 0.5], ["Sn", "6c", 0, 0, 0.344], ["Sn", "18h", 0.1533, 0.8467, 0.2455]], "relaxed_in": "r²SCAN", "starting_structure": "a calculated one from the Alexandria database"}, "ground_state": {"method": "r²SCAN", "program": "our DFT code", "energy_above_hull_meV_per_atom": 215, "magnetic_order": "none"}, "notes_on_the_results": {"notes": ["Within 1.5 eV of the Fermi level the density of states, per eV and atom and averaged over about 0.1 eV, is highest (0.60) at +0.15 eV. Within 1.5 eV of the Fermi level it is lowest (0.40) at −0.85 eV."]}, "run_times": {"this_property": ["Our DFT code, r²SCAN single point with density of states, 2 runs (12 atoms, 7×7×7 k-mesh, 12×12×12 k-mesh for the density of states): 31 to 34 s each on 16 vCPUs (AMD EPYC).", "Of these, the runs added for the analysis of the shells (methods run: r²SCAN) used 9.1 vCPU-minutes.", "Of these, the runs added for the analysis of the Fermi level (methods run: r²SCAN) used 8.3 vCPU-minutes.", "A calculation may also rest on runs that weren't added for it."]}}